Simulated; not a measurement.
{"formula": "K4NaNp3O12", "space_group": "Im-3m", "property": "effective masses", "method": {"name": "r²SCAN without spin–orbit coupling or phonons, as the bare bands' conductivity masses, averaged over each edge's carriers at 300 K", "program": "The DFT code and BoltzTraP2 26.3.1"}, "notes": ["The distance to the next band is the least at one k-point, among the states within 0.1 eV of the edge.", "The moments are held in their order, which a real crystal may have lost at 300 K. Another order, even of nearly the same energy, can halve or double a heavy mass.", "Values are capped at 50 mₑ. A heavier mass is only rough, and the interpolation's noise can make it far too light.", "The calculated cell is nearly 4 copies of a smaller one. That folds the bands, so the next band can be the same one, brought from another wavevector.", "In reality an actinide's 5f bands are much changed by spin–orbit coupling and by correlation, which are left out, so the figures for any edge that is made of them are only a rough guide.", "The remaining notes are on the crystal's structure and ground state.", "A partly filled 5f shell has several states in r²SCAN, and a calculation can end in one that is up to 0.1 eV per atom above the lowest, with another gap and another ranking of the magnetic orders.", "The ground state's moments on neptunium are the spins alone, without the orbital moments that spin–orbit coupling brings. The real moments on neptunium, and their order, may be quite different, or they may vanish.", "r²SCAN puts the filled 5f levels of neptunium too high and the empty ones too low, so the real gap may be much wider than r²SCAN's, as it was by 1.5 to 2 eV in our tests of three dioxides.", "With spin–orbit coupling a gap in r²SCAN is usually too narrow, so it needn't be nearer the real one than the gap without.", "r²SCAN can choose the wrong magnetic order, or give one to a crystal that really has none."], "caution": "Some of these results are doubtful; see the notes after them.", "values": {"electron_mass_mₑ": "over 50", "electron_density_of_states_mass_mₑ": 29, "effective_density_of_conduction_states_at_300_K_per_cm3": 3.8e+21, "distance_to_the_next_conduction_band_of_its_spin_eV": 0.48, "hole_mass_mₑ": "over 50", "hole_density_of_states_mass_mₑ": 30, "effective_density_of_valence_states_at_300_K_per_cm3": 4.1e+21, "distance_to_the_next_valence_band_of_its_spin_eV": 0.72}, "structure": {"cell": {"a": 8.557}, "sites": [["K", "8c", 0.25, 0.25, 0.25], ["Na", "2a", 0, 0, 0], ["Np", "6b", 0, 0.5, 0.5], ["O", "12d", 0.25, 0, 0.5], ["O", "12e", 0.2814, 0, 0]], "relaxed_in": "r²SCAN", "starting_structure": "a calculated one from the Alexandria database"}, "ground_state": {"method": "r²SCAN", "program": "dft", "energy_above_hull_meV_per_atom": 0, "magnetic_order": "antiferromagnetic"}, "notes_on_the_results": {"notes": ["Electrons: 480 mₑ in all directions. Their density-of-states mass, with all bands and valleys, is 28.5 mₑ. At the edge's own wavevector, the next band of its spin lies 0.64 eV higher. Among the states within 0.1 eV of the edge, that vertical distance falls to about 0.48 eV.", "Holes: 620 mₑ in all directions. Their density-of-states mass, with all bands and valleys, is 30.1 mₑ. At the edge's own wavevector, the next band of its spin lies 0.79 eV lower. Among the states within 0.1 eV of the edge, that vertical distance falls to about 0.72 eV.", "The gap of these bands, 0.49 eV, is well under HSE06's, 2.95, so their edges may be other states than the real ones, or have other shapes.", "The remaining notes are on the crystal's structure and ground state.", "A distortion to a lower symmetry shifts atoms by up to 0.06 Å, which is averaged out in the structure that is given."], "on_the_method": {"known_error": "We have no test on magnets or on bands as narrow as its electrons' and holes', whose masses depend strongly on the functional, and whose real carriers often hop as small polarons."}}, "run_times": {"this_property": ["r²SCAN single point with band energies, 4 runs (20 atoms, 5×5×5 k-mesh, spin-polarised): from 36 s (bands at 40 k-points) to 1.8 min (bands at 320 k-points) on 16 vCPUs (Intel Xeon), summing to 4.5 min.", "BoltzTraP2, band interpolation and Boltzmann transport (20 atoms, 4 bands, 38 irreducible k-points): 3 s on 4 vCPUs (Intel Xeon).", "Together these used 72 vCPU-minutes."]}}